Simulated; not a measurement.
{"formula": "ZnGeAs2", "space_group": "R3m", "property": "surface energy and work function", "of": {"face": "(1 0 -1 1)", "terminations": ["As, with Ge at 1.32 Å beneath it as cut", "Zn, with As at 1.24 Å beneath it as cut"]}, "method": {"name": "r²SCAN on a slab", "program": "dft", "known_error": "In our r²SCAN tests, work functions were 0.2 eV too low on average and up to 0.7 (37 faces of 16 crystals), and five elements' mean surface energies within 21% of measurement; compounds' are untested."}, "notes": ["The surface stress is rough: in our test on one face of a metal, it went from 0.8 to 1.9 N/m with the mesh and the thickness.", "The cut breaks 7.5 Zn–As (2.39 to 2.54 Å) and 3.8 Ge–As (2.54 Å) bonds per nm², for the two new faces together.", "The slab's two sides differ, so its energy and stress are their means, and any pair of numbers is in the order of the terminations.", "The slab is bare and stoichiometric. A learned potential (PET-OMat) chose its cut and starting positions, from which r²SCAN relaxed it, with its middle held. A reconstruction may have been missed, and no other thickness was tried."], "caution": "Some of these results are doubtful; see the notes after them.", "structure": {"cell": {"a": 4.02, "c": 19.518}, "sites": [["Zn", "3a", 0, 0, 0], ["Ge", "3a", 0, 0, 0.4839], ["As", "3a", 0, 0, 0.362], ["As", "3a", 0, 0, 0.8699]], "relaxed_in": "r²SCAN", "starting_structure": "a calculated one from the Materials Project", "slab": {"atoms": 20, "thickness_A": 17.1, "surface_cell": {"a": 4.02, "b": 6.91, "gamma": 106.9}}}, "values": {"mean_surface_energy_J_per_m2": 0.83, "work_function_eV": [5.23, 4.82], "mean_tensile_surface_stress_averaged_over_directions_N_per_m": 2.2, "outer_atoms_move_out_from_slab_middle_A": [{"As": -0.3}, {"Zn": -1.07}]}, "ground_state": {"method": "r²SCAN", "program": "dft", "energy_above_hull_meV_per_atom": 72, "magnetic_order": "none"}, "notes_on_the_results": {"notes": ["Relaxing forms new As–As bonds of 2.48 Å.", "It moves Zn atoms by up to 1.4 Å, so the values are of a face that has rearranged, and may no longer end as it was cut.", "Another cut of this face gives 0.78 J/m², as the mean of its two sides.", "The remaining notes are on the crystal's structure and ground state.", "The crystal lies 72 meV per atom above another structure of this formula, a measured one (COD 2310650) in space group I-42d."]}, "run_times": {"this_property": ["The learned potential PET-OMat, first guess at the structure, which DFT may not use (4 atoms): 14 s on 4 vCPUs (Intel Xeon).", "The learned potential PET-OMat, screening and relaxations of candidate slabs, 3 runs (at most 112 atoms): from 38 s (1 face) to 3.1 min (12 faces) on 16 vCPUs, summing to 4.3 min.", "r²SCAN relaxation in a fixed cell (8 atoms, 81 k-points, cell with vacuum, 5 steps): 26 s on 4 vCPUs (Intel Xeon).", "r²SCAN relaxation in a fixed cell, 4 runs (cell with vacuum): from 60 s (20 atoms, 81 k-points, 6 steps) to 3.9 min (40 atoms, 30 k-points, 7 steps) on 16 vCPUs (Intel Xeon), summing to 9.6 min.", "r²SCAN single point, 4 runs: from 24 s (8 atoms, 196 k-points, cell with vacuum) to 1.9 min (4 atoms, 2,240 k-points) on 4 vCPUs (Intel Xeon), summing to 5.0 min.", "r²SCAN single point, 6 runs: from 42 s (8 atoms, 1,120 k-points) to 4.5 min (40 atoms, 56 k-points, cell with vacuum) on 16 vCPUs (Intel Xeon), summing to 13 min.", "Together these used 7.6 vCPU-hours.", "These runs were for 5 cuts of its faces together."]}}